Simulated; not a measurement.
{"formula": "Na6CdCl8", "space_group": "Fm-3m", "property": "point defect", "of": {"defect": "Na on Cd's site"}, "method": {"name": "r²SCAN supercell at one k-point, searched from several starting structures in PBEsol, corrected for its size, and set against HSE06's band edges", "program": "VASP 6.6.1, with our DFT code for the band edges and the permittivity, and pydefect 0.10.1 for the correction", "known_error": "This sort of defect wasn't checked systematically, but donors' levels deeper than 0.1 eV were 0.4 eV from measured ones on average, and anion vacancies' 0.6 eV, and localised holes were up to 0.8 eV too deep; formation energies were 0.5 eV off for Schottky and Frenkel pairs, nearly all in halides, and a like calculation of neutral oxygen vacancies was 0.8 eV off."}, "notes": ["Charges from +1 to −1 were calculated, in a supercell of 60 atoms whose images lie 11.2 Å apart. There, at one mean-value k-point, away from Γ, VASP relaxed nine defect structures with PBEsol, and then, with r²SCAN, the best at each charge that the defect held. A relaxation stops, often at its first step in the second functional, once it is predicted to gain under 4 meV more in the first or 8 meV in the second, and that gain is counted. One that runs out of steps may have up to 50 meV left. The size correction (after Kumagai and Oba) uses a static permittivity of 5.4.", "The remaining notes are on the crystal's structure and ground state.", "The gap of a halide in r²SCAN is typically 25 to 35% too narrow, by our tests."], "caution": "Some of these results are doubtful; see the notes after them.", "values": {"host_band_gap_eV": 5.6, "stable_charges": [0, -1], "further_charges_may_be_stable": true, "transition_levels": [{"charges": "0/-1", "above_valence_band_eV": 1.8, "below_conduction_band_eV": 3.8, "kind": "hole localised at the defect"}], "formation_energy_with_fermi_level_at_valence_band_top_eV": {"0": 1.48, "-1": 3.28}, "formation_energy_with_fermi_level_in_mid_gap_eV": 0.48, "growth_for_these_energies": {"favours_the_defect": "most", "chemical_potentials_from_elements_at_0_K_eV": {"Na": -3.0, "Cd": -1.83}, "in_equilibrium_with": ["Cl₂ gas at 1000 K and 1 bar", "solid NaCl from the Materials Project"]}, "opposite_growth": {"chemical_potentials_from_elements_at_0_K_eV": {"Na": -2.15, "Cd": 0.0}, "in_equilibrium_with": ["elemental Cd", "solid CdCl₂ from the Materials Project"], "adds_to_formation_energy_eV": 0.98}, "unpaired_electrons": {"0": 1, "-1": 0}, "capture_of_a_carrier": {"charge_before": 0, "captures": "electron", "zero_phonon_line_eV": 3.8, "relaxation_energy_eV": 1.82, "mean_phonon_energy_meV": 26, "huang_rhys_factor": 71.3, "classical_barrier_to_nonradiative_capture_eV": 0.53, "emission_peak_if_radiative_eV": 1.97, "emission_width_at_300_K_eV": 0.75}}, "structure": {"cell": {"a": 11.217}, "sites": [["Na", "24d", 0, 0.25, 0.25], ["Cd", "4a", 0, 0, 0], ["Cl", "8c", 0.25, 0.25, 0.25], ["Cl", "24e", 0.2361, 0, 0]], "relaxed_in": "r²SCAN", "starting_structure": "a calculated one from the Materials Project"}, "ground_state": {"method": "r²SCAN", "program": "our DFT code", "energy_above_hull_meV_per_atom": 0, "magnetic_order": "none"}, "notes_on_the_results": {"notes": ["Aligned by the mean electrostatic potential, HSE06's valence-band top lies 0.55 eV below r²SCAN's, and its conduction-band bottom 0.19 eV above r²SCAN's, whose gap is 4.86 eV with the supercell's settings. Unless it is said below, a deep level stays put while those edges move, so its depth changes by that edge's shift.", "At the level (0/−1) the hole is localised on a pair of Cl that were 3.93 Å apart. Its energy is taken from the orbital that it empties, in the distorted cell with that orbital filled, since r²SCAN would spread it out, and moves with the valence-band top from r²SCAN to HSE06. It isn't known whether the defect can turn positive, since no starting structure put a second hole into the first one's distortion.", "At a charge of −1, it has 6 Cl at 2.78 Å, where Cd had 6 Cl at 2.65 Å. At a charge of 0 the defect has the localised hole. It is shared by two Cl, which close from 3.93 to 2.79 Å and hold 49% of its orbital each.", "At a charge of 0 the defect can capture an electron from the conduction-band bottom, which frees 3.80 eV. The atoms then move, by 6.3 amu^½ Å in mass-weighted distance, and give 1.82 eV to phonons, so the emission peaks at 1.97 eV. Of that relaxation, 0.38 eV is the correction for the cell's size, mostly for the ions' polarisation beyond it. The motion and its forces are only those within the cell. By the forces that set off that motion, the phonons' mean energy is 26 meV, and so the Huang–Rhys factor is 71. That makes the band 0.51 eV wide at half its height in the cold, and 0.75 eV at 300 K. The two states' parabolas cross 0.53 eV up, which is the classical barrier to capture without light. Any error in HSE06's gap passes into these energies. Stiff modes rule the phonons' mean energy, so the Huang–Rhys factor is a lower bound. The electron is taken from its band's edge, though by this method it first traps itself in this crystal, by 0.87 eV, which would lower the zero-phonon line by as much. In our tests in GaN, this method's emission peaks were 0.15 to 0.9 eV too low.", "By this method a hole also traps itself in the perfect crystal, by 0.76 eV, so no more than the rest of its depth binds it to the defect.", "With the Fermi level at the valence-band top, the formation energy is 2.56 eV at a charge of +1. By these runs that charge is never stable, and in a larger cell the defect may not keep it.", "Cl₂ is taken as no richer than at 1000 K and 1 bar, and all else is at 0 K. With the Fermi level less than 2.32 eV below the conduction-band bottom its energy is below zero, so it would form until it had pushed the Fermi level back.", "Only the nearest neighbours are listed, so longer bonds may be left out. HSE06 often makes so wide a gap too narrow, by a few tenths of an eV or, in the widest, by over 2 eV, so levels may lie further from one edge or both than is given, and one just inside the true gap may be missed. The edges' error also passes into the formation energies of charged states, and of those with a shallow or localised carrier."]}, "run_times": {"this_property": ["Our DFT code, r²SCAN single point (15 atoms, 3×3×3 k-mesh): 8 s on 4 vCPUs (AMD EPYC).", "Our DFT code, HSE06 single point (15 atoms, 16 k-points): 18 s on 16 vCPUs (AMD EPYC).", "Our DFT code, r²SCAN single point with band energies (15 atoms, 4×4×4 k-mesh, bands at 4 k-points): 8 s on 4 vCPUs (AMD EPYC).", "Our DFT code, r²SCAN DFPT Γ-point phonons, permittivity and Born charges with their ground state (15 atoms, 3×3×3 k-mesh, further k-points of its own for the field's response): 25 s on 16 vCPUs (AMD EPYC).", "pydefect, finite-size charge corrections, 12 runs: 2 to 4 s each on 4 vCPUs (AMD EPYC), summing to 36 s.", "Its runs, timed or not, include those on the perfect crystal, and any on an element, but not those behind its hull of competing phases."]}}